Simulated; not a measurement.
{"formula": "LuZnPO", "space_group": "R-3m", "property": "refractive index and optical absorption", "method": {"name": "r²SCAN by independent particles, moved to HSE06's gap, without excitons, local fields, phonons or spin–orbit coupling", "program": "dft", "known_error": "In our tests on 54 crystals with direct gaps over 1.2 eV, it missed the refractive index measured below the gap by 3% on average, while Abbe numbers were about a quarter too high, and absorption near the edge was often only half the measured."}, "notes": ["r²SCAN puts lutetium's filled 4f level too high, so it may form the valence top here or mix into it, where a real crystal's doesn't.", "The onsets share the error of HSE06's gap. In our tests on 150 semiconductors to which it gave 1 to 4 eV, HSE06 missed the measured gap by 0.3 eV on average, and was up to about 1 eV too narrow in ionic ones.", "The remaining notes are on the crystal's structure and ground state.", "The gap in r²SCAN is typically 20 to 30% too narrow, by our tests."], "caution": "Some of these results are doubtful; see the notes after them.", "values": {"refractive_index_at_long_wavelengths": 2.8, "electronic_permittivity": 7.83, "refractive_index_at_589_nm": 3.02, "refractive_index_at_589_nm_by_polarisation": {"across c": 3.0, "along c": 3.05}, "birefringence_at_long_wavelengths": 0.048, "birefringence_at_589_nm": 0.049, "abbe_number": null, "onset_of_direct_absorption_at_1_per_μm_eV": 2.79, "onset_above_band_gap_eV": 1.02, "onset_of_direct_absorption_at_10_per_μm_eV": 3.47, "direct_absorption_at_589_nm_per_μm": 0.084, "efficiency_of_an_ideal_solar_cell_0.5_μm_thick_by_direct_absorption_percent": 6.9}, "structure": {"cell": {"a": 3.821, "c": 29.855}, "sites": [["Lu", "6c", 0, 0, 0.1209], ["Zn", "6c", 0, 0, 0.3039], ["P", "6c", 0, 0, 0.3892], ["O", "6c", 0, 0, 0.1944]], "relaxed_in": "r²SCAN", "starting_structure": "a calculated one, made by putting other elements into a structure from the Materials Project or the Crystallography Open Database and relaxing it with the learned potential PET-OMat"}, "ground_state": {"method": "r²SCAN", "program": "dft", "energy_above_hull_meV_per_atom": 0, "magnetic_order": "none"}, "notes_on_the_results": {"notes": ["Every transition is moved up by 0.44 eV, which makes the least direct gap 1.82 eV, as in HSE06. The band gap in HSE06 is 1.77 eV, and without phonons nothing is absorbed between the two.", "The transition across r²SCAN's least direct gap, at Γ, is weak: its Kane energy 2|p|²/m is 0.01 eV, as a mean over polarisations (0.02 across c and 0.00 along c). That is summed over the 2 transitions within about 0.03 eV of the lowest. The first transition at that point whose mean Kane energy is 1 eV or more lies 1.11 eV higher.", "Direct absorption that is under 1 per μm, but can still matter in a thick piece, begins at the least direct gap of 1.82 eV.", "Some polarisation reaches 1 per μm at 2.76 eV, and at 2.90 eV all of them do, a spread of 0.14 eV. By axis, it is first reached at 2.76 eV across c and 2.90 eV along c.", "Up to 9 eV, the mean ε₂, smoothed by 0.1 eV, has a peak of 16 at 4.9 eV.", "Light of 589 nm lies above the direct gap, so the index there is the real part of a complex one, which we haven't tested and which can change fast with the wavelength. The mean index rises by 0.1929 from 656 to 486 nm, for an Abbe number of 10.5, which doesn't count, since the crystal absorbs at or near those wavelengths.", "Sunlight (AM1.5G) offers 20.5 mA/cm² above the band gap of 1.77 eV, of which a film 500 nm thick on a mirror, with no reflection at its front, absorbs 5.2 by direct transitions. With only the radiative loss of a perfect absorber with that gap, a film's efficiency would be 6.9%.", "The remaining notes are on the crystal's structure and ground state.", "Learned potentials relaxed some other structures of this formula and put them higher, and DFT didn't calculate them, so one may still be lower."]}, "run_times": {"this_property": ["HSE06 single point with band energies (8 atoms, 121 k-points, bands at 3 k-points): 21 s on 16 vCPUs (AMD EPYC).", "r²SCAN single point with independent-particle optics (8 atoms, 169 k-points, 85 bands, k·p interpolation between the k-points): 29 s on 4 vCPUs (Intel Xeon).", "r²SCAN single point with independent-particle optics (8 atoms, 169 k-points, 1 k-point for the optics, 22 empty bands): 8 s on 4 vCPUs (Intel Xeon).", "Together these used 8.1 vCPU-minutes."]}}